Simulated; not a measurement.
{"formula": "PdN2Se", "space_group": "Cmcm", "property": "electric field gradients and quadrupole couplings", "method": {"name": "r²SCAN+rVV10", "program": "dft", "known_error": "In our tests on 74 crystals, 83 quadrupole couplings of various elements lay typically 10% from the measured ones, and within 25% four times in five, though small ones can be far off."}, "notes": ["The gradients are for atoms at rest. Vzz is the tensor's principal value of largest size. A coupling is the size of eQVzz/h, for the isotope's tabulated quadrupole moment Q (Stone, IAEA, INDC(NDS)-0833, 2021)."], "caution": "Some of these results are doubtful; see the notes after them.", "structure": {"cell": {"a": 3.322, "b": 20.325, "c": 5.486}, "sites": [["Pd", "4a", 0, 0, 0], ["N", "8f", 0, 0.3044, 0.1503], ["Se", "4c", 0, 0.5619, 0.25]], "relaxed_in": "r²SCAN+rVV10", "starting_structure": "a calculated one from the Alexandria database"}, "values": {"sites": {"Pd": {"Vzz_1e21_V_per_m2": null}, "N": {"Vzz_1e21_V_per_m2": -11.5, "asymmetry": 0.0, "Vzz_axis": "along c (towards a neighbouring N)", "isotope": "14N", "quadrupole_coupling_size_MHz": 5.69, "highest_NQR_line_MHz": 4.27}, "Se": {"Vzz_1e21_V_per_m2": 7.08, "asymmetry": 0.92}}}, "ground_state": {"method": "r²SCAN+rVV10", "program": "dft", "energy_above_hull_meV_per_atom": 118, "magnetic_order": "none"}, "notes_on_the_results": {"notes": ["In 10²¹ V/m², Vzz comes out as −5.7 (asymmetry 0.26) at Pd. That isn't given as a value, since it's what is left of large parts that cancel, on which our codes have disagreed.", "By Löwdin's projections, N's p orbital along the axis of Vzz holds 1.35 electrons, and the two across it 0.99 each on average. These counts move charge from anions to cations, so they compare only between sites with like neighbours, and to about 0.03 electron. In our tests such counts followed large changes of a gradient, but not always those of about 10%.", "At Se, a coarser mesh of k-points may change the gradient by up to a quarter, or by 0.04 × 10²¹ V/m² where it is small.", "Where the asymmetry is near 1, Vzz's sign and axis say little.", "The remaining notes are on the crystal's structure and ground state.", "The crystal's relaxation began in space group C2/m with 8 atoms in the primitive cell, and ended within 0.03 Å of the higher symmetry of space group Cmcm.", "The ground state's bands, in r²SCAN+rVV10, touch or overlap only slightly, and that functional can close a real gap."]}, "run_times": {"this_property": ["r²SCAN+rVV10 single point with electric field gradients, 2 runs (8 atoms): 16 s (1,120 k-points) and 22 s (2,250 k-points) on 16 vCPUs (AMD EPYC).", "r²SCAN+rVV10 single point (8 atoms, 512 k-points): 15 s on 16 vCPUs (AMD EPYC).", "Together these used 14 vCPU-minutes."]}}